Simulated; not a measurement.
{"formula": "Nd2MgGe2", "space_group": "P4/mbm", "property": "optical response and colour of a metal", "method": {"name": "r²SCAN", "program": "our DFT code", "known_error": "In our tests on 21 metals, its reflectance near 633 nm missed the measured one by 4 percentage points in the median, but by 19 to 28 in copper, TiN and AuAl₂, and in an earlier test by 38 in VN."}, "notes": ["The spectrum is that of independent particles, without local fields or spin–orbit coupling. The free electrons' damping isn't calculated, but taken as 0.1 eV. The transitions between bands are smeared by 0.1 eV, and their lifetimes, which would smooth peaks and dips, are left out.", "A reflectance is a flat surface's at normal incidence, and the colour is that of its mirror reflection in daylight. They and ε are means over polarisations. The film is free-standing and has that mean ε, and the sunlight is AM1.5G. The sphere is far smaller than the wavelength, and a value for a range is a mean over photon energy.", "The 4f electrons of Nd are held in the core, so every transition from or to them is missing.", "The lowest plasmon is taken as the first energy at which ε₁ rises through zero with an ε₂ under 2, or under 5 if that zero is sharp. The strongest peak of energy loss can lie far higher. Over 8 eV ε₁ often grazes zero, so the plasmon can be many eV wide, and another zero could have counted. Its energy hasn't been tested against measurement.", "The remaining notes are on the crystal's structure and ground state.", "Nd is calculated as trivalent, with its 4f electrons held in the core, so their moment and levels are left out. Its PAW file is pslibrary's, regenerated with an added f projector that was set by agreement with VASP."], "structure": {"cell": {"a": 7.465, "c": 4.392}, "sites": [["Nd", "4g", 0.179, 0.679, 0], ["Mg", "2b", 0, 0, 0.5], ["Ge", "4h", 0.3802, 0.8802, 0.5]], "relaxed_in": "r²SCAN", "starting_structure": "a calculated one from the Materials Project"}, "values": {"unscreened_plasma_energy_of_free_electrons_eV": 2.5, "least_unscreened_plasma_energy_over_polarisations_eV": 2.23, "polarisation_of_plasmon_and_onset": "along c", "lowest_plasmon_eV": 14.11, "interband_onset_eV": null, "reflectance_percent": {"450 nm": 48, "550 nm": 48, "633 nm": 47, "650 nm": 47}, "permittivity_at_633_nm": {"ε1": 12, "ε2": 18}, "interband_ε2": {"0.5 eV": 14, "0.75 eV": 18, "1 eV": 15, "1.25 eV": 14, "1.5 eV": 17, "2 eV": 18, "3 eV": 17, "5 eV": 7.8}, "colour_CIELAB": {"L*": 75, "a*": -1, "b*": 0, "C*": 1}, "sunlight_absorbed_by_an_opaque_piece_percent": 53, "daylight_through_a_10_nm_film_percent": 23, "width_of_hyperbolic_range_eV": 0.0, "absorption_of_a_small_sphere_in_water_um2_per_um3": {"400 to 700 nm": 11, "700 to 1350 nm": 4.3}, "mean_interband_ε2_from_800_to_2500_nm": 16}, "ground_state": {"method": "r²SCAN", "program": "our DFT code", "energy_above_hull_meV_per_atom": 0, "magnetic_order_without_4f_moments": "none"}, "notes_on_the_results": {"notes": ["The free electrons' plasma energy is 2.50 eV (2.2 across c and 3.0 along c). The plasmon is given for light polarised along c, where the crystal conducts best. That polarisation's ε₁ first rises through zero at 0.62 eV, but with an ε₂ of 12 that is too damped to count as a plasmon. The lowest zero that is sharp, or has little loss, is the plasmon at 14.11 eV.", "Up to 8 eV, the mean ε₂ of the transitions between bands has local peaks of 18 at 0.8 eV and 19 at 2.3 eV. For light polarised along c, the ε₂ of the transitions between bands is already over 1 at 0.3 eV, the lowest energy that is looked at, so no onset is given. A clear window, in which it stays under 1 just above the plasmon, is looked for only where the plasmon lies under 5 eV.", "The absorption of a small sphere of it in water has no strong, clear peak between 0.5 and 5 eV, but rises to 66 μm² per μm³ by 5 eV. The sphere's plasmon needs ε₁ near −3.5 and a small ε₂.", "From 3.62 eV to 3.86 eV, ε₁ is negative for one polarisation and positive for another, and that is the widest of several such stretches. But to count as hyperbolic it has to be larger in size than ε₂ in both, and no such range is 0.05 eV wide. Within that stretch it comes nearest at 3.74 eV, where ε is −2.2 + 17i across c and 2.2 + 16i along c."]}, "run_times": {"this_property": ["Our DFT code, r²SCAN single point with independent-particle optics (10 atoms, 224 k-points, 89 empty bands): 14 min on 4 vCPUs (AMD EPYC)."]}}